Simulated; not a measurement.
{"formula": "CuP4Se3Cl", "space_group": "P2_1/c", "property": "Bader charges", "method": {"name": "r²SCAN+rVV10, with Bader's analysis of the density", "program": "our DFT code", "known_error": "In our tests on over 100 crystals, our DFT code's and VASP's mean charges of an element differed by 0.01 e in the median, and by about 0.3 e at most, in perchlorates, where our DFT code's match a calculation with all the electrons."}, "notes": ["Sites are numbered by element in the order of the structure's list, and are given only where an element's atoms differ by 0.05 e or more.", "A Bader charge is not an oxidation state: in a salt it's usually smaller, and in an alloy it also counts how the atoms share the space.", "Our own script averages the atoms' charges, and gives any maximum of the density on a bond between two like atoms of a non-metal or metalloid to those atoms.", "The remaining notes are on the crystal's structure and ground state.", "r²SCAN binds monovalent Cu in halides too weakly against divalent Cu and the metal, by 0.3 to 0.5 eV for each Cu atom in our tests against measurement. So it makes the real CuCl, CuBr and CuI unstable, and halides with less Cu too stable.", "r²SCAN+rVV10 puts Cu's and Ag's filled d levels too high, so such a compound's gap is typically 0.6 to 1.1 eV too narrow, and can close."], "values": {"mean_charges_e": {"Cu": 0.55, "P": 0.19, "Se": -0.22, "Cl": -0.64}, "charges_of_unlike_sites_e": {"P1": 0.12, "P2": 0.11, "P3": 0.17, "P4": 0.37}, "mean_basin_volumes_Å3": {"Cu": 13.8, "P": 20.3, "Se": 31.2, "Cl": 27.4}}, "structure": {"cell": {"a": 12.327, "b": 11.196, "c": 6.378, "beta": 100.96}, "sites": [["Cu", "4e", 0.0165, 0.1425, 0.24], ["P", "4e", 0.1438, 0.5698, 0.2076], ["P", "4e", 0.1591, 0.0435, 0.431], ["P", "4e", 0.221, 0.6469, 0.9477], ["P", "4e", 0.4091, 0.0355, 0.7761], ["Se", "4e", 0.2829, 0.5178, 0.4732], ["Se", "4e", 0.3068, 0.1604, 0.5394], ["Se", "4e", 0.404, 0.632, 0.0716], ["Cl", "4e", 0.0294, 0.1677, 0.8901]], "relaxed_in": "r²SCAN+rVV10", "starting_structure": "a calculated one from the Materials Project"}, "ground_state": {"method": "r²SCAN+rVV10", "program": "our DFT code", "energy_above_hull_meV_per_atom": 17, "magnetic_order": "none"}, "run_times": {"this_property": ["Our DFT code, r²SCAN+rVV10 single point with Bader charges (36 atoms, 54 k-points): 56 s on 16 vCPUs (AMD EPYC)."]}}